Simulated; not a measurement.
{"formula": "CsSnPS4", "space_group": "Pnma", "property": "infrared spectrum", "method": {"name": "r²SCAN+rVV10, from the harmonic vibrations at Γ and the Born charges, with the response to a field in r²SCAN", "program": "dft", "known_error": "In our tests of r²SCAN on 200 measured infrared and Raman lines of 41 crystals, half of the frequencies were within 1.6% and nine in ten within 7%, soft ones worst, but no intensity was compared with a measurement."}, "notes": ["By symmetry, the optical modes are 13Ag + 8B1g + 13B2g + 8B3g, seen in Raman spectra alone; 12B1u + 7B2u + 12B3u, seen in infrared spectra alone; and 8Au, seen in neither.", "Only a few kinds of bond are examined in naming a mode's motion, so it may also stretch others.", "The lines are at their harmonic, transverse frequencies, and a negative one is imaginary. Stability away from Γ wasn't calculated. Intensities are areas, averaged over directions and for a mole of the formula as it's written. A relative one has the largest as 100, and is null where symmetry forbids the line. Brackets give the direction of the field that is absorbed. Only the main shares of the kinetic energy are given.", "The values leave out spin–orbit coupling.", "The remaining notes are on the crystal's structure and ground state.", "The gap in r²SCAN+rVV10 is typically 20 to 30% too narrow, by our tests."], "caution": "The crystal's structure or ground state is in some doubt; see the notes after the results.", "values": {"infrared_active_lines": 31, "strongest_line_cm-1": null, "as_calculated_for_the_unstable_structure": {"strongest_line_cm-1": 531, "its_intensity_km_per_mol": 769, "total_intensity_km_per_mol": 2384, "highest_polar_longitudinal_frequency_cm-1": 599, "lines": [{"frequency_cm-1": -39, "symmetry": "Au", "relative_intensity": null, "raman_active": false, "kinetic_energy": "S 60%, Sn 36%"}, {"frequency_cm-1": -38, "symmetry": "B2u (∥ b)", "relative_intensity": 20, "raman_active": false, "kinetic_energy": "S 59%, Sn 39%"}, {"frequency_cm-1": 7, "symmetry": "B3u (∥ a)", "relative_intensity": 0, "raman_active": false, "kinetic_energy": "S 35%, Sn 32%, Cs 25%"}, {"frequency_cm-1": 20, "symmetry": "Ag", "relative_intensity": null, "raman_active": true, "kinetic_energy": "Cs 82%"}, {"frequency_cm-1": 23, "symmetry": "B3g", "relative_intensity": null, "raman_active": true, "kinetic_energy": "Sn 47%, Cs 34%, S 18%"}, {"frequency_cm-1": 27, "symmetry": "B2g", "relative_intensity": null, "raman_active": true, "kinetic_energy": "Cs 67%, S 16%"}, {"frequency_cm-1": 27, "symmetry": "Au", "relative_intensity": null, "raman_active": false, "kinetic_energy": "Sn 48%, S 32%"}, {"frequency_cm-1": 31, "symmetry": "B1u (∥ c)", "relative_intensity": 1, "raman_active": false, "kinetic_energy": "Cs 68%, Sn 18%"}, {"frequency_cm-1": 32, "symmetry": "B1g", "relative_intensity": null, "raman_active": true, "kinetic_energy": "Sn 88%"}, {"frequency_cm-1": 39, "symmetry": "B3u (∥ a)", "relative_intensity": 0, "raman_active": false, "kinetic_energy": "Cs 74%, Sn 16%"}, {"frequency_cm-1": 41, "symmetry": "B3g", "relative_intensity": null, "raman_active": true, "kinetic_energy": "Cs 46%, Sn 43%"}, {"frequency_cm-1": 42, "symmetry": "B2g", "relative_intensity": null, "raman_active": true, "kinetic_energy": "Sn 51%, Cs 36%"}, {"frequency_cm-1": 45, "symmetry": "Ag", "relative_intensity": null, "raman_active": true, "kinetic_energy": "Sn 63%, Cs 18%"}, {"frequency_cm-1": 48, "symmetry": "B1g", "relative_intensity": null, "raman_active": true, "kinetic_energy": "Cs 79%, S 19%"}, {"frequency_cm-1": 50, "symmetry": "B2u (∥ b)", "relative_intensity": 0, "raman_active": false, "kinetic_energy": "Cs 50%, S 28%, Sn 20%"}, {"frequency_cm-1": 50, "symmetry": "B1u (∥ c)", "relative_intensity": 0, "raman_active": false, "kinetic_energy": "Sn 55%, S 37%"}, {"frequency_cm-1": 52, "symmetry": "Au", "relative_intensity": null, "raman_active": false, "kinetic_energy": "Cs 68%, S 28%"}, {"frequency_cm-1": 64, "symmetry": "Ag", "relative_intensity": null, "raman_active": true, "kinetic_energy": "Cs 77%"}, {"frequency_cm-1": 69, "symmetry": "B2g", "relative_intensity": null, "raman_active": true, "kinetic_energy": "Sn 61%, S 26%"}, {"frequency_cm-1": 70, "symmetry": "B1u (∥ c)", "relative_intensity": 0, "raman_active": false, "kinetic_energy": "Cs 96%"}, {"frequency_cm-1": 70, "symmetry": "Ag", "relative_intensity": null, "raman_active": true, "kinetic_energy": "Sn 53%, S 28%"}, {"frequency_cm-1": 75, "symmetry": "B2g", "relative_intensity": null, "raman_active": true, "kinetic_energy": "Cs 52%, Sn 27%, S 19%"}, {"frequency_cm-1": 83, "symmetry": "Ag", "relative_intensity": null, "raman_active": true, "kinetic_energy": "S 52%, Sn 39%"}, {"frequency_cm-1": 84, "symmetry": "B3u (∥ a)", "relative_intensity": 4, "raman_active": false, "kinetic_energy": "Cs 64%, Sn 21%"}, {"frequency_cm-1": 85, "symmetry": "B3g", "relative_intensity": null, "raman_active": true, "kinetic_energy": "S 91%", "motion": "turns PS₄ groups"}, {"frequency_cm-1": 86, "symmetry": "B1g", "relative_intensity": null, "raman_active": true, "kinetic_energy": "S 91%", "motion": "turns PS₄ groups"}, {"frequency_cm-1": 88, "symmetry": "B2g", "relative_intensity": null, "raman_active": true, "kinetic_energy": "S 39%, Cs 38%, Sn 22%"}, {"frequency_cm-1": 97, "symmetry": "B1u (∥ c)", "relative_intensity": 16, "raman_active": false, "kinetic_energy": "S 55%, Sn 37%"}, {"frequency_cm-1": 97, "symmetry": "B3u (∥ a)", "relative_intensity": 2, "raman_active": false, "kinetic_energy": "S 54%, Sn 34%"}, {"frequency_cm-1": 98, "symmetry": "B2u (∥ b)", "relative_intensity": 0, "raman_active": false, "kinetic_energy": "S 86%", "motion": "turns PS₄ groups"}, {"frequency_cm-1": 100, "symmetry": "Au", "relative_intensity": null, "raman_active": false, "kinetic_energy": "S 83%", "motion": "turns PS₄ groups"}, {"frequency_cm-1": 113, "symmetry": "B3g", "relative_intensity": null, "raman_active": true, "kinetic_energy": "S 74%, Cs 16%"}, {"frequency_cm-1": 113, "symmetry": "B1g", "relative_intensity": null, "raman_active": true, "kinetic_energy": "S 74%, Cs 16%"}, {"frequency_cm-1": 116, "symmetry": "B3u (∥ a)", "relative_intensity": 13, "raman_active": false, "kinetic_energy": "Sn 46%, S 39%", "motion": "stretches Sn–S"}, {"frequency_cm-1": 125, "symmetry": "B2g", "relative_intensity": null, "raman_active": true, "kinetic_energy": "S 80%, P 17%", "motion": "shifts PS₄ groups"}, {"frequency_cm-1": 126, "symmetry": "Ag", "relative_intensity": null, "raman_active": true, "kinetic_energy": "S 82%, P 16%", "motion": "shifts PS₄ groups"}, {"frequency_cm-1": 139, "symmetry": "B1u (∥ c)", "relative_intensity": 0, "raman_active": false, "kinetic_energy": "S 48%, Sn 32%, P 18%", "motion": "stretches Sn–S"}, {"frequency_cm-1": 144, "symmetry": "Au", "relative_intensity": null, "raman_active": false, "kinetic_energy": "S 80%"}, {"frequency_cm-1": 145, "symmetry": "B2u (∥ b)", "relative_intensity": 13, "raman_active": false, "kinetic_energy": "S 78%"}, {"frequency_cm-1": 148, "symmetry": "B2g", "relative_intensity": null, "raman_active": true, "kinetic_energy": "S 69%, Sn 16%"}, {"frequency_cm-1": 148, "symmetry": "Ag", "relative_intensity": null, "raman_active": true, "kinetic_energy": "S 68%, Sn 16%"}, {"frequency_cm-1": 153, "symmetry": "B1g", "relative_intensity": null, "raman_active": true, "kinetic_energy": "S 90%", "motion": "turns PS₄ groups"}, {"frequency_cm-1": 153, "symmetry": "B3g", "relative_intensity": null, "raman_active": true, "kinetic_energy": "S 88%", "motion": "turns PS₄ groups"}, {"frequency_cm-1": 158, "symmetry": "B3u (∥ a)", "relative_intensity": 1, "raman_active": false, "kinetic_energy": "S 79%, Sn 15%", "motion": "turns PS₄ groups"}, {"frequency_cm-1": 160, "symmetry": "B1u (∥ c)", "relative_intensity": 12, "raman_active": false, "kinetic_energy": "S 73%, Sn 19%", "motion": "turns PS₄ groups"}, {"frequency_cm-1": 190, "symmetry": "B1g", "relative_intensity": null, "raman_active": true, "kinetic_energy": "S 97%", "motion": "bends PS₄ groups"}, {"frequency_cm-1": 191, "symmetry": "B3g", "relative_intensity": null, "raman_active": true, "kinetic_energy": "S 98%", "motion": "bends PS₄ groups"}, {"frequency_cm-1": 200, "symmetry": "B2u (∥ b)", "relative_intensity": 9, "raman_active": false, "kinetic_energy": "S 99%", "motion": "bends PS₄ groups"}, {"frequency_cm-1": 200, "symmetry": "Au", "relative_intensity": null, "raman_active": false, "kinetic_energy": "S 98%", "motion": "bends PS₄ groups"}, {"frequency_cm-1": 207, "symmetry": "Ag", "relative_intensity": null, "raman_active": true, "kinetic_energy": "S 89%", "motion": "bends PS₄ groups"}, {"frequency_cm-1": 207, "symmetry": "B2g", "relative_intensity": null, "raman_active": true, "kinetic_energy": "S 89%", "motion": "bends PS₄ groups"}, {"frequency_cm-1": 221, "symmetry": "B1u (∥ c)", "relative_intensity": 1, "raman_active": false, "kinetic_energy": "S 90%", "motion": "bends PS₄ groups"}, {"frequency_cm-1": 221, "symmetry": "B3u (∥ a)", "relative_intensity": 0, "raman_active": false, "kinetic_energy": "S 89%", "motion": "bends PS₄ groups"}, {"frequency_cm-1": 251, "symmetry": "B1g", "relative_intensity": null, "raman_active": true, "kinetic_energy": "S 81%, P 18%", "motion": "bends PS₄ groups"}, {"frequency_cm-1": 251, "symmetry": "B3g", "relative_intensity": null, "raman_active": true, "kinetic_energy": "S 81%, P 18%", "motion": "bends PS₄ groups"}, {"frequency_cm-1": 254, "symmetry": "Au", "relative_intensity": null, "raman_active": false, "kinetic_energy": "S 82%, P 18%", "motion": "bends PS₄ groups"}, {"frequency_cm-1": 254, "symmetry": "B2u (∥ b)", "relative_intensity": 4, "raman_active": false, "kinetic_energy": "S 82%, P 18%", "motion": "bends PS₄ groups"}, {"frequency_cm-1": 256, "symmetry": "B3u (∥ a)", "relative_intensity": 0, "raman_active": false, "kinetic_energy": "S 87%", "motion": "bends PS₄ groups"}, {"frequency_cm-1": 256, "symmetry": "Ag", "relative_intensity": null, "raman_active": true, "kinetic_energy": "S 86%", "motion": "bends PS₄ groups"}, {"frequency_cm-1": 256, "symmetry": "B1u (∥ c)", "relative_intensity": 24, "raman_active": false, "kinetic_energy": "S 87%", "motion": "bends PS₄ groups"}, {"frequency_cm-1": 256, "symmetry": "B2g", "relative_intensity": null, "raman_active": true, "kinetic_energy": "S 86%", "motion": "bends PS₄ groups"}, {"frequency_cm-1": 288, "symmetry": "B3u (∥ a)", "relative_intensity": 6, "raman_active": false, "kinetic_energy": "S 89%", "motion": "bends PS₄ groups"}, {"frequency_cm-1": 292, "symmetry": "B1u (∥ c)", "relative_intensity": 0, "raman_active": false, "kinetic_energy": "S 91%", "motion": "bends PS₄ groups"}, {"frequency_cm-1": 292, "symmetry": "Ag", "relative_intensity": null, "raman_active": true, "kinetic_energy": "S 90%", "motion": "bends PS₄ groups"}, {"frequency_cm-1": 293, "symmetry": "B2g", "relative_intensity": null, "raman_active": true, "kinetic_energy": "S 91%", "motion": "bends PS₄ groups"}, {"frequency_cm-1": 418, "symmetry": "Ag", "relative_intensity": null, "raman_active": true, "kinetic_energy": "S 97%", "motion": "stretches P–S symmetrically"}, {"frequency_cm-1": 418, "symmetry": "B2g", "relative_intensity": null, "raman_active": true, "kinetic_energy": "S 98%", "motion": "stretches P–S symmetrically"}, {"frequency_cm-1": 421, "symmetry": "B3u (∥ a)", "relative_intensity": 0, "raman_active": false, "kinetic_energy": "S 98%", "motion": "stretches P–S symmetrically"}, {"frequency_cm-1": 422, "symmetry": "B1u (∥ c)", "relative_intensity": 0, "raman_active": false, "kinetic_energy": "S 99%", "motion": "stretches P–S symmetrically"}, {"frequency_cm-1": 513, "symmetry": "Ag", "relative_intensity": null, "raman_active": true, "kinetic_energy": "P 61%, S 38%", "motion": "stretches P–S antisymmetrically"}, {"frequency_cm-1": 513, "symmetry": "B2g", "relative_intensity": null, "raman_active": true, "kinetic_energy": "P 61%, S 38%", "motion": "stretches P–S antisymmetrically"}, {"frequency_cm-1": 519, "symmetry": "B3u (∥ a)", "relative_intensity": 14, "raman_active": false, "kinetic_energy": "P 61%, S 39%", "motion": "stretches P–S antisymmetrically"}, {"frequency_cm-1": 525, "symmetry": "B1u (∥ c)", "relative_intensity": 11, "raman_active": false, "kinetic_energy": "P 60%, S 39%", "motion": "stretches P–S antisymmetrically"}, {"frequency_cm-1": 526, "symmetry": "B3g", "relative_intensity": null, "raman_active": true, "kinetic_energy": "P 61%, S 38%", "motion": "stretches P–S antisymmetrically"}, {"frequency_cm-1": 526, "symmetry": "B1g", "relative_intensity": null, "raman_active": true, "kinetic_energy": "P 61%, S 38%", "motion": "stretches P–S antisymmetrically"}, {"frequency_cm-1": 531, "symmetry": "Au", "relative_intensity": null, "raman_active": false, "kinetic_energy": "P 63%, S 37%", "motion": "stretches P–S antisymmetrically"}, {"frequency_cm-1": 531, "symmetry": "B2u (∥ b)", "relative_intensity": 100, "raman_active": false, "kinetic_energy": "P 63%, S 37%", "motion": "stretches P–S antisymmetrically"}, {"frequency_cm-1": 574, "symmetry": "Ag", "relative_intensity": null, "raman_active": true, "kinetic_energy": "P 62%, S 38%", "motion": "stretches P–S antisymmetrically"}, {"frequency_cm-1": 580, "symmetry": "B2g", "relative_intensity": null, "raman_active": true, "kinetic_energy": "P 62%, S 38%", "motion": "stretches P–S antisymmetrically"}, {"frequency_cm-1": 582, "symmetry": "B1u (∥ c)", "relative_intensity": 51, "raman_active": false, "kinetic_energy": "P 62%, S 38%", "motion": "stretches P–S antisymmetrically"}, {"frequency_cm-1": 586, "symmetry": "B3u (∥ a)", "relative_intensity": 5, "raman_active": false, "kinetic_energy": "P 63%, S 37%", "motion": "stretches P–S antisymmetrically"}]}}, "structure": {"cell": {"a": 18.311, "b": 6.667, "c": 6.194}, "sites": [["Cs", "4c", 0.204, 0.25, 0.1156], ["Sn", "4c", 0.5009, 0.25, 0.7867], ["P", "4c", 0.4043, 0.25, 0.3093], ["S", "4c", 0.0169, 0.25, 0.1445], ["S", "4c", 0.3522, 0.25, 0.5955], ["S", "8d", 0.1217, 0.4992, 0.6351]], "relaxed_in": "r²SCAN+rVV10", "starting_structure": "a calculated one from the Materials Project"}, "ground_state": {"method": "r²SCAN+rVV10", "program": "dft", "energy_above_hull_meV_per_atom": 16, "magnetic_order": "none"}, "notes_on_the_results": {"notes": ["No line or strength counts as a value, since the structure is unstable.", "The Born charges, as means over directions and each element's atoms, are 1.47 for Cs, 3.15 for Sn, 2.53 for P and −1.79 for S. A line's dipole needn't follow from the mean Born charges, since their principal values run from 1.18 to 1.91 for Cs, from 2.35 to 3.73 for Sn, from 1.08 to 3.57 for P and from −3.01 to −1.00 for S.", "An imaginary frequency means that in r²SCAN+rVV10 the crystal would distort along that vibration. Moving the atoms along the vibration at 39i cm⁻¹ would lower the space group to P2_12_12_1.", "The remaining notes are on the crystal's structure and ground state.", "The crystal's relaxation moved far from the starting structure."]}, "run_times": {"this_property": ["r²SCAN+rVV10 finite-difference Γ-point phonons with their ground state (28 atoms, 18 k-points): 3.0 min on 16 vCPUs (AMD EPYC).", "r²SCAN DFPT permittivity and Born charges with their ground state (28 atoms, 18 k-points, further k-points of its own for the field's response): 93 s on 16 vCPUs (AMD EPYC).", "Together these used 73 vCPU-minutes."]}}